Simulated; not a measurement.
{"formula": "NbMoAl6", "space_group": "P4/mmm", "property": "orbital make-up of the electronic states", "method": {"name": "r²SCAN, with Löwdin's projections of the states", "program": "our DFT code", "known_error": "In our tests on 61 crystals, our DFT code and VASP agreed within 0.05 eV on a centre and 1 point on a share nine times in ten, but another choice of orbitals often changes a share by 10 to 60% of itself, and typically moves a centre by 0.1 eV, or by 0.3 for an early metal's d and 0.7 for a metal's p."}, "notes": ["Our DFT code projects the states on free atoms' orbitals, made orthogonal by Löwdin's method, and our own script averages over energy, so counts and shares are approximate.", "A shell's centre is the mean energy of the middle 80% of its filled states, over all its element's atoms, and its marks are the means around their 10% and 90% points. Its count includes its share of the bonds, so a formally empty shell has one too.", "Energies are from the Fermi level, and states are counted down to −17 eV. A shell may have gaps between its marks, so its centre is a mean and needn't be a level. Weight in a distant band can pull a mark far out, and the centre too.", "Densities of states are of both spins, and are converged to about 5%, except beside narrow peaks and in dips. Those at the Fermi level are averaged over about 0.1 eV, so beside a steep edge they take in its tail.", "The rest of the states lies in shells that aren't named, such as most elements' outer s, or in no orbital, as between the atoms. Most metals' empty p shells aren't projected on, so their neighbours' counts and shares take in part of that weight.", "The remaining notes are on the crystal's structure and ground state.", "r²SCAN can give a metal moments that are too large, or that the real one lacks, and can choose the wrong order."], "caution": "The crystal's structure or ground state is in some doubt; see the notes after the results.", "structure": {"cell": {"a": 3.823, "c": 8.415}, "sites": [["Nb", "1a", 0, 0, 0], ["Mo", "1d", 0.5, 0.5, 0.5], ["Al", "1b", 0, 0, 0.5], ["Al", "1c", 0.5, 0.5, 0], ["Al", "4i", 0, 0.5, 0.2546]], "relaxed_in": "r²SCAN", "starting_structure": "a calculated one from the Materials Project"}, "values": {"filled_shells": {"Nb 4d": {"electrons_per_atom": 4.8, "centre_eV": -2.65, "lower_mark_eV": -5.8, "upper_mark_eV": -1.0}, "Mo 4d": {"electrons_per_atom": 5.7, "centre_eV": -2.66, "lower_mark_eV": -5.6, "upper_mark_eV": -0.8}, "Al 3p": {"electrons_per_atom": 2.1, "centre_eV": -4.43, "lower_mark_eV": -8.6, "upper_mark_eV": -1.8}}, "states_at_the_fermi_level_per_eV_per_atom": 0.11, "mean_states_per_eV_per_atom_in_ranges_from_the_fermi_level": {"−1.5 to 0 eV": 0.25, "−0.3 to 0 eV": 0.17, "0 to 0.3 eV": 0.21, "0 to 1.5 eV": 0.55}, "shares_at_the_fermi_level_percent": {"Al 3p": 34, "Mo 4d": 32, "Nb 4d": 25, "the rest": 9}, "states_at_the_fermi_level_per_eV_per_atom_of_its_element": {"Nb 4d": 0.23, "Mo 4d": 0.29, "Al 3p": 0.051}}, "ground_state": {"method": "r²SCAN", "program": "our DFT code", "energy_above_hull_meV_per_atom": 20, "magnetic_order": "antiferromagnetic"}, "notes_on_the_results": {"notes": ["Within 1.5 eV of the Fermi level the density of states, per eV and atom and averaged over about 0.1 eV, is highest (0.77) at +1.25 eV. Within 1.5 eV of the Fermi level it is lowest (0.085) at −0.60 eV.", "The remaining notes are on the crystal's structure and ground state.", "In its magnetic order, a distortion strains the crystal by up to 1.7%, which is averaged out in the structure that is given."]}, "run_times": {"this_property": ["Our DFT code, r²SCAN single point with density of states (16 atoms, 225 k-points, 1,700-point k-mesh for the density of states, spin-polarised): 42 s on 16 vCPUs (AMD EPYC)."]}}